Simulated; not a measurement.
{"formula": "K3NbS4", "space_group": "Pnma", "property": "lattice thermal conductivity", "of": {"temperature_K": 300}, "method": {"name": "the phonons' Boltzmann equation with three-phonon, four-phonon and isotope scattering, and wave-like tunnelling between branches, on forces from r²SCAN+rVV10", "program": "The DFT code, phono3py 4.13 and FourPhonon 1.3, with our own scripts for the force constants", "known_error": "In our tests near 300 K, some in PBEsol, crystals that were too anharmonic for this method or had imaginary modes came out at 0.3 to 4 times the measured value."}, "notes": ["The crystal is taken as perfectly ordered, and any mixing of its elements on one kind of site, as in a solid solution, would usually lower the conductivity, and greatly if their masses differ widely.", "An element's sites are numbered in the order in which the structure lists them.", "Wavevectors q are in the reciprocal axes of the conventional cell.", "The remaining notes are on the crystal's structure and ground state.", "The gap in r²SCAN+rVV10 is typically 20 to 30% too narrow, by our tests."], "caution": "Some of these results are doubtful; see the notes after them.", "structure": {"cell": {"a": 9.24, "b": 10.614, "c": 9.349}, "sites": [["K", "4c", 0.1346, 0.25, 0.0827], ["K", "8d", 0.0564, 0.5443, 0.289], ["Nb", "4c", 0.2138, 0.25, 0.5139], ["S", "4c", 0.1916, 0.25, 0.7561], ["S", "4c", 0.4879, 0.25, 0.0852], ["S", "8d", 0.1661, 0.5726, 0.9479]], "relaxed_in": "r²SCAN+rVV10", "starting_structure": "a calculated one from the Materials Project"}, "values": {"conductivity_W_per_m_K": null}, "ground_state": {"method": "r²SCAN+rVV10", "program": "dft", "energy_above_hull_meV_per_atom": 0, "magnetic_order": "none"}, "notes_on_the_results": {"notes": ["The conductivity isn't settled, since at 300 K the calculated widths of its phonons are on average 8.5% of their frequencies, and we trust this perturbation theory only up to 8%. Without four-phonon scattering, whose calculated rates are unsure once they are so high, the mean width would be 4.9%. The fitted force constants give no imaginary phonon.", "The solution itself came to 0.38 W/(m K), as a mean over directions. That and the figures below may be far off, and count as no values. In our tests, crystals that were too anharmonic mostly came out at 0.4 to 0.9 times their measured conductivities, but CuI at 4 times. The force constants were fitted to the forces in 46 randomly displaced supercells, with Born charges found by perturbation theory with r²SCAN.", "By direction, the solution came to 0.43 W/(m K) along a, 0.40 along b and 0.31 along c.", "The heat capacity is 1.34 MJ/(m³ K). In displacements as large as classical thermal motion's, the cubic forces are 19% of the harmonic ones. The strongest bonds set that figure, which says little of a loosely held atom. Over all the modes, most of which carry little heat, the phonons' widths are on average 8.5% of their frequencies, and would be 4.9% without four-phonon scattering. Four-phonon collisions make 27% of the scattering of those that carry the heat.", "Half of the heat is carried by phonons below 31 cm⁻¹, and nine tenths below 119, in a spectrum that reaches 471 and whose widest gap runs from 199 to 430. Half is carried by free paths of over 3.1 nm, in modes that hold 0.82% of the heat capacity. Half is carried by phonons that are faster than 1.7 km/s, and half by those that live longer than 1.9 ps. These medians follow whichever modes still carry the heat, so more scattering can raise them.", "By frequency, in steps of 20 cm⁻¹ from zero, the shares of the heat are 23, 34, 15, 10, 4, 4, 3, 1, 1 and 1%, with 4% above 200. By branch, counted from the lowest at each wavevector, the first 6 carry 11, 27, 19, 4, 4 and 3%, and the other 90 together 33%.", "These are the 8 modes with the largest shares of the heat on this mesh of 175 wavevectors, each with its number of equivalent wavevectors, its frequency, speed and lifetime, and their joint share: branch 3 at q = (1/7, 0, 0), ×2, 22 cm⁻¹, 4.1 km/s, 10 ps, 7.2%; branch 2 at q = (1/7, 0, 0), ×2, 10 cm⁻¹, 2.0 km/s, 35 ps, 5.8%; branch 2 at q = (0, 0, 1/5), ×2, 14 cm⁻¹, 1.9 km/s, 21 ps, 4.8%; branch 2 at q = (1/7, 0, 1/5), ×4, 19 cm⁻¹, 2.1 km/s, 5.3 ps, 2.5%; branch 3 at q = (0, 1/5, 0), ×2, 22 cm⁻¹, 3.3 km/s, 3.9 ps, 2.4%; branch 3 at q = (1/7, 1/5, 0), ×4, 29 cm⁻¹, 3.2 km/s, 2.4 ps, 2.2%; branch 2 at q = (1/7, 1/5, 0), ×4, 16 cm⁻¹, 2.0 km/s, 4.8 ps, 1.7%; branch 3 at q = (0, 0, 1/5), ×2, 25 cm⁻¹, 3.2 km/s, 2.1 ps, 1.5%. The modes nearest Γ also stand for the longer waves that the mesh misses, so their shares, and those of the lowest frequencies, depend on the mesh. The four-phonon rates are sampled at random, so the lifetime and share of a mode that is scattered mostly that way can be far off.", "It would be 28% higher without four-phonon scattering, 1% higher with one isotope of each element, and the same by relaxation times. Tunnelling between modes gives 55% of it, or 0.21 W/(m K), which is left out of the shares of the heat above. Our own correction for the longest sound waves, which phono3py's mesh samples poorly, gives 6% of the conductivity. In grains of 100 nm, whose walls scatter every phonon, it is 0.36 W/(m K), or 95% as much. That includes 0.21 W/(m K) of tunnelling, which was calculated again with the walls' scattering added to the modes' widths. Of the heat in those grains, tunnelling aside, half is carried below 37 cm⁻¹ and nine tenths below 126, and the lowest three branches carry 53%. With tunnelling, the conductivity within such a grain is 0.40 W/(m K) along a, 0.39 along b and 0.30 along c. Tunnelling isn't calculated again for the mean values without four-phonon scattering and with one isotope of each element, but is held at 0.21 W/(m K).", "By the fitted force constants, the lowest optical mode at Γ is 36 cm⁻¹, moving the atoms mostly along b, with 62% of its kinetic energy on K (50% on K1 and 12% on K2), 27% on S (26% on S3) and 11% on Nb; and the lowest mode of the waves that double the cell, at q = (1/2, 0, 1/2), is 25 cm⁻¹, moving the atoms mostly along b, with 46% of its kinetic energy on K (31% on K1 and 15% on K2), 38% on S (31% on S3) and 16% on Nb. Under 40 cm⁻¹ the fit can be off by tens of cm⁻¹, and can hide a weak instability. A mode can be low because its atoms are heavy, so these shares needn't show which atom is held most loosely.", "At 300 K its phonons are strongly damped. Heat then also shifts their frequencies, which is left out, and can change the value by a third or more.", "A separate calculation of its harmonic spectrum, by frozen waves, found no imaginary mode at its own wavevectors."]}, "run_times": {"this_property": ["Drawing of randomly displaced supercells: 2 s on 4 vCPUs (AMD EPYC).", "r²SCAN+rVV10 single point, 50 runs: from 17 s (128 atoms, 2 k-points) to 1.7 min (160 atoms, 2×2×2 k-mesh) on 16 vCPUs (AMD EPYC), summing to 28 min.", "r²SCAN DFPT permittivity and Born charges with their ground state (32 atoms, 3×3×3 k-mesh, further k-points of its own for the field's response): 38 s on 16 vCPUs (AMD EPYC).", "phono3py and FourPhonon, phonon Boltzmann transport with three-phonon scattering and randomly sampled four-phonon processes, after a fit of force constants to given forces (32 atoms, 175 three-phonon q-points): 6.4 min on 16 vCPUs (AMD EPYC).", "Together these used 9.2 vCPU-hours."]}}